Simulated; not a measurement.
{"material": "amorphous Al₇₀Mg₃₀ oxynitride with 45% N", "family": "silicate glasses and oxynitrides", "design": {"base": "Al", "second": "Mg", "second_percent": 30, "third": null, "third_percent": 0, "fourth": null, "fourth_percent": 0, "nitrogen": 45}, "nominal_atomic_percent": {"Al": 33.3, "Mg": 14.27, "N": 23.59, "O": 28.83}, "method": "One cell of this glass, which learned potentials quenched from the melt and DFT then relaxed. One cell's values scatter about the glass's. Springs kept the hot anions from pairing. So fast a quench leaves more disorder than a real glass has, and the composition may really crystallise or unmix. VASP then calculated the cells in r²SCAN+rVV10 at one k-point, without spin. A cell counts as relaxed if no force is over 0.15 eV/Å. A learned potential proposes how the ions follow a strain or a field, and directions in which it slides are pinned. That can leave one cell's modulus a fifth too high. The moduli are Voigt's averages, an upper bound. Neighbours are counted within 1.32 times the cation's usual distance to its three nearest anions, and their means are over the cations. The mean bond length averages each kind of bond's median. The formation energy is from the elements' crystals and molecules, whose runs had their own cutoff and k-meshes, with no correction. The electrons' responses are plain r²SCAN's. The spectrum is of independent electrons on a finer mesh, with the empty bands raised by HSE06's shift. Tauc's line is fitted where α is 30,000 to 200,000 per cm, and no gap is given where it ends well below the cells' lowest transitions. The index is at 633 nm, from ε∞ in a finite field, with that spectrum's dispersion.", "check_against_measurements": {"summary": "Against measurements on dense films and bulk glasses of oxides and oxynitrides, this method's mean error, and its root-mean-square error in a change, were: density 1% low and 5% (45 cases); Young's modulus 18% low and 21% (29 cases); index 1% high and 3% (34 cases); dielectric constant κ 3% low and 37% (76 cases); Tauc gap 13% low and 23% (31 cases, and 1 with no value). Over amorphous materials of all sorts, they were 1% high and 2% for 50 bond lengths, and 1% high and 13% for 53 coordination numbers. No formation energy or thermal conductivity was compared.", "properties": {"density": {"bar": "met", "least_change_taken_as_resolved": "12%"}, "Young's modulus": {"bar": "missed, with an error in a change of 21% (23% among films), against a bar of 11% and 64% for predicting no change", "least_change_taken_as_resolved": "26%"}, "refractive index": {"bar": "missed, with an error in a change of 4.1% among films, against a bar of 3.5% and 19% for predicting no change", "least_change_taken_as_resolved": "7%"}, "dielectric constant κ": {"bar": "missed, with an error in a change of 37% (45% among films), against a bar of 15% and 90% for predicting no change", "least_change_taken_as_resolved": "57%"}, "Tauc gap": {"bar": "missed, with an error in a change of 23%, against a bar of 9% and 39% for predicting no change", "least_change_taken_as_resolved": "26%"}, "mean bond length": {"bar": "missed, with an error in a change of 2.7% among films, against a bar of 2% and 22% for predicting no change", "least_change_taken_as_resolved": "4%"}, "mean coordination number": {"bar": "missed, with an error in a change of 13% (15% among films), against a bar of 10% and 69% for predicting no change", "least_change_taken_as_resolved": "17%"}}}, "atoms_in_the_cell": {"Al": 34, "Mg": 14, "N": 24, "O": 29}, "density_g_per_cm3": 2.98, "youngs_modulus_gpa": 161.807, "mean_coordination": 4.229, "mean_bond_length_angstrom": 1.912, "formation_energy_ev_per_atom": -2.235, "static_dielectric_constant": 10.75, "refractive_index": 1.867, "tauc_gap_ev": 3.855, "bulk_modulus_gpa": 115.585, "shear_modulus_gpa": 63.87, "electronic_dielectric_constant": 3.384, "hse06_gap_between_levels_at_gamma_ev": 3.323, "failures": [], "structure_from_the_learned_potential": {"cubic_cell_side_angstrom": 10.475, "positions_angstrom": {"Al": [[5.187, 3.598, 3.669], [1.198, 10.033, 3.949], [0.3, 2.364, 4.496], [3.68, 3.709, 0.692], [6.008, 0.566, 6.823], [4.872, 1.612, 9.351], [9.507, 6.093, 1.844], [6.526, 2.876, 1.204], [6.168, 5.295, 5.266], [3.256, 1.646, 5.573], [1.039, 10.058, 8.043], [1.904, 7.001, 7.691], [3.104, 9.198, 9.261], [6.249, 8.161, 3.042], [9.709, 8.95, 2.6], [7.931, 6.107, 7.342], [7.666, 2.044, 9.383], [1.079, 8.135, 0.127], [5.834, 9.162, 9.097], [8.334, 7.303, 4.352], [4.73, 6.691, 7.293], [5.91, 5.75, 1.535], [1.212, 0.421, 0.856], [2.878, 1.739, 2.899], [0.171, 4.833, 6.856], [0.287, 2.331, 8.798], [1.104, 5.244, 9.939], [5.253, 0.374, 4.301], [10.048, 8.114, 6.382], [3.367, 9.052, 5.875], [2.822, 3.893, 8.069], [7.538, 2.101, 4.171], [0.615, 3.267, 1.513], [7.551, 5.327, 10.195]], "Mg": [[3.964, 6.557, 9.947], [5.613, 4.138, 8.594], [2.617, 4.583, 5.208], [9.184, 1.354, 1.543], [2.036, 5.273, 2.099], [1.071, 7.231, 4.453], [8.036, 2.766, 6.726], [3.571, 9.131, 2.185], [8.477, 10.074, 4.799], [8.58, 10.283, 8.582], [6.53, 10.466, 1.33], [3.901, 6.888, 4.062], [9.105, 4.364, 4.438], [8.232, 7.792, 0.249]], "N": [[5.357, 9.727, 2.89], [0.922, 4.071, 8.466], [2.353, 8.832, 7.51], [7.529, 3.552, 10.289], [4.358, 2.009, 3.971], [10.238, 8.923, 4.67], [1.305, 9.818, 9.862], [2.574, 8.783, 4.126], [5.246, 4.034, 1.864], [6.873, 0.735, 5.184], [8.003, 8.72, 3.189], [7.728, 6.11, 1.369], [1.751, 1.281, 4.457], [0.12, 0.033, 2.334], [10.137, 7.783, 1.251], [3.885, 3.133, 9.404], [2.388, 3.216, 1.961], [6.283, 2.005, 8.059], [0.223, 4.962, 1.039], [6.983, 3.797, 4.516], [0.631, 6.595, 6.464], [6.202, 5.574, 7.089], [3.259, 5.727, 7.857], [4.318, 0.173, 6.024]], "O": [[6.649, 6.736, 4.288], [9.078, 1.939, 8.258], [8.422, 7.401, 6.17], [8.228, 0.648, 10.378], [2.969, 8.144, 0.342], [5.706, 5.648, 10.164], [1.062, 6.9, 9.319], [4.449, 10.357, 9.253], [4.723, 7.886, 8.677], [3.109, 3.14, 6.483], [6.837, 9.758, 7.801], [5.667, 1.532, 0.448], [9.93, 9.384, 7.586], [4.976, 7.051, 2.305], [2.795, 5.266, 0.296], [4.535, 4.967, 4.63], [1.231, 1.275, 7.805], [7.432, 1.797, 2.402], [9.52, 6.129, 3.688], [2.77, 0.434, 1.696], [0.587, 3.929, 5.337], [4.402, 7.602, 5.839], [8.868, 4.662, 6.725], [9.127, 2.024, 5.088], [2.239, 5.9, 3.816], [6.7, 8.911, 0.078], [8.283, 6.46, 9.036], [10.063, 2.916, 2.908], [0.36, 1.989, 0.224]]}}, "structure_relaxed_by_dft": {"cubic_cell_side_angstrom": 10.467, "positions_angstrom": {"Al": [[5.183, 3.596, 3.664], [1.196, 10.03, 3.943], [0.301, 2.363, 4.487], [3.678, 3.699, 0.694], [6.0, 0.556, 6.824], [4.867, 1.606, 9.336], [9.5, 6.084, 1.846], [6.526, 2.875, 1.2], [6.162, 5.301, 5.255], [3.261, 1.647, 5.576], [1.04, 10.046, 8.045], [1.897, 6.996, 7.687], [3.11, 9.178, 9.253], [6.246, 8.156, 3.032], [9.703, 8.952, 2.614], [7.926, 6.104, 7.337], [7.66, 2.036, 9.376], [1.078, 8.125, 0.134], [5.833, 9.15, 9.095], [8.329, 7.303, 4.345], [4.724, 6.684, 7.291], [5.905, 5.743, 1.531], [1.218, 0.424, 0.852], [2.878, 1.739, 2.901], [0.16, 4.826, 6.843], [0.281, 2.332, 8.786], [1.103, 5.241, 9.927], [5.248, 0.375, 4.305], [10.042, 8.108, 6.376], [3.358, 9.044, 5.867], [2.817, 3.89, 8.065], [7.529, 2.104, 4.164], [0.614, 3.267, 1.507], [7.553, 5.324, 10.189]], "Mg": [[3.969, 6.55, 9.946], [5.613, 4.133, 8.593], [2.62, 4.578, 5.193], [9.181, 1.355, 1.537], [2.033, 5.282, 2.091], [1.061, 7.224, 4.446], [8.004, 2.752, 6.72], [3.573, 9.126, 2.173], [8.465, 10.07, 4.811], [8.581, 10.282, 8.572], [6.526, 10.467, 1.335], [3.896, 6.891, 4.052], [9.096, 4.353, 4.439], [8.23, 7.788, 0.258]], "N": [[5.355, 9.723, 2.898], [0.914, 4.074, 8.454], [2.351, 8.825, 7.502], [7.529, 3.55, 10.274], [4.352, 2.011, 3.979], [10.229, 8.922, 4.67], [1.308, 9.804, 9.859], [2.568, 8.774, 4.117], [5.238, 4.028, 1.858], [6.866, 0.748, 5.192], [7.994, 8.725, 3.188], [7.721, 6.1, 1.373], [1.757, 1.281, 4.458], [0.126, 0.037, 2.331], [10.137, 7.776, 1.269], [3.876, 3.124, 9.396], [2.385, 3.216, 1.962], [6.276, 1.997, 8.055], [0.219, 4.962, 1.03], [6.972, 3.801, 4.503], [0.627, 6.587, 6.456], [6.195, 5.569, 7.084], [3.255, 5.724, 7.859], [4.315, 0.168, 6.025]], "O": [[6.645, 6.737, 4.278], [9.068, 1.93, 8.243], [8.418, 7.39, 6.161], [8.227, 0.642, 10.373], [2.971, 8.127, 0.345], [5.707, 5.642, 10.155], [1.055, 6.898, 9.312], [4.45, 10.343, 9.245], [4.714, 7.882, 8.671], [3.115, 3.147, 6.478], [6.838, 9.745, 7.798], [5.676, 1.535, 0.433], [9.926, 9.37, 7.584], [4.972, 7.044, 2.298], [2.793, 5.257, 0.287], [4.531, 4.967, 4.619], [1.228, 1.27, 7.801], [7.43, 1.802, 2.4], [9.513, 6.123, 3.686], [2.769, 0.434, 1.7], [0.589, 3.93, 5.327], [4.388, 7.591, 5.836], [8.85, 4.652, 6.713], [9.119, 2.039, 5.08], [2.236, 5.896, 3.815], [6.691, 8.901, 0.093], [8.279, 6.459, 9.029], [10.057, 2.91, 2.897], [0.362, 1.993, 0.213]]}}, "run_times": ["melt and quench on the learned potential PET-MAD-S 1.6 (with VASP's single points, to correct its pressure), 6 runs (99 to 105 atoms): 6,025 to 10,887 s each on 4 vCPUs (AMD EPYC).", "r²SCAN+rVV10 relaxation in VASP, 6 runs (99 to 105 atoms): 166 to 466 s each on 16 vCPUs (AMD EPYC, Intel Xeon).", "r²SCAN response to a field in VASP, 4 runs (99 to 103 atoms): 452 to 981 s each on 16 vCPUs (AMD EPYC).", "r²SCAN+rVV10 force constants in VASP, 4 runs (99 to 103 atoms): 389 to 682 s each on 16 vCPUs (AMD EPYC, Intel Xeon).", "r²SCAN+rVV10 elastic constants in VASP, 6 runs (99 to 105 atoms): 558 to 1,000 s each on 16 vCPUs (AMD EPYC).", "HSE06 levels in VASP, 4 runs (99 to 103 atoms): 82 to 140 s each on 16 vCPUs (AMD EPYC, Intel Xeon).", "r²SCAN optical spectrum in VASP, 4 runs (99 to 103 atoms): 275 to 404 s each on 16 vCPUs (AMD EPYC, Intel Xeon)."]}